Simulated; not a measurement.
{"subject": "A step of wet etching: the Al–As bond of Al(OH)₂(H₂O)–AsH₂, attacked in water by H₃O⁺ (hydrolysis), with 3 further water molecules", "context": "The cluster is a free molecule that stands for one site of AlAs, with no lattice to hold it. A metal starts with at most four neighbours here, fewer than it has in many solids, and so may react far more easily than its film. Its levels include its uptake of water, which is taken to be fast, so they aren't like for like with a nonmetal's. It can take up only the case's own few waters, which it shares with any second metal, so it may still have too few. The etchant is met in acid baths. Clusters and etchants are crossed systematically, so this needn't be a workable etch, and one step's rate isn't a film's etch rate.", "cluster_smiles": "[OH][Al:1]([OH])(<-[OH2])[AsH2:2]", "etchant_smiles": "[OH3+:3]", "numbered_atoms": "1 is the centre, 2 leaves it, and 3 or an atom like it attacks. Protons on N, O, S and halogens are free to move, so the names are of the starting forms.", "total_charge": 1, "method": {"search": "A learned potential (OrbMol-v2), with a correction for the solvent that we fitted to DFT, searched at random for the complexes, intermediates and saddles, with protons passing directly or by way of the other molecules. It kept only paths on which the named etchant breaks the named bond, though a water may bind the centre too, and which leave the cluster's other bonds whole. So an attack by another of the molecules, on another bond or on a capping group may be faster. Most of that search ran on a quicker network that we taught to copy the potential, which then refined the lowest. A second search tried more of the waters on each metal, and other ways of sharing them and their protons, at the minima and saddles of the likelier paths, and a third did so again at those that then seemed to decide the barrier. DFT converged those that seemed clearly lower, and ωB97M-V chose among them. B3LYP-D4 binds each of a metal's ligands about 10 kJ/mol more weakly than ωB97M-V. That, and its liking for H₃O⁺, were then allowed for in choosing those forms, the paths and the side wells. All structures are closed shells, so no path by way of radicals, or of the solid's own electrons and holes, was searched.", "structures_and_vibrations": "B3LYP-D4 in PySCF, in a C-PCM continuum of water with SMD's radii (but at least 2 Å for metals), then converged the lowest candidates, followed each saddle downhill to both its ends by relaxations in short steps, and gave the vibrations, by differences of its forces. Its basis is def2-SVP on H to F, and def2-TZVP on heavier atoms without the main groups' f functions, with diffuse functions on N, chalcogens and halogens. Every structure, vibration and energy here is from DFT or beyond. ", "energies": "Final energies are single points by PySCF, in the def2-TZVPD basis with density fitting, in SMD's continuum of water at 25 °C, with SMD18's radii for Br and I and at least 2 Å for each metal. Elements past Kr have def2's scalar-relativistic core potentials, and there is no other relativity, no spin–orbit coupling and no counterpoise correction. The second continuum is C-PCM, with 1.2 times the van der Waals radii (1.32 Å for H, and at least 2.4 Å for metals) and no surface tensions. The values in a vacuum are on the same structures. There most ions with two or more negative charges don't bind their last electrons, which only the basis holds in. CCSD(T) is a composite estimate of its basis limit in a vacuum, with ωB97M-V's solvation energy added: Hartree–Fock in quadruple zeta, MP2's correlation extrapolated from triple and quadruple zeta (both by PySCF), and Psi4's DLPNO-CCSD(T) less its local MP2 in triple zeta, with its normal cut-offs, but for a tight one on pairs and looser ones on triples. The bases are jun-cc-pV(n+d)Z for H, B to F and Al to Cl, cc-pwCVnZ for the d block, and aug-cc-pwCVnZ less its highest diffuse shell for the heavier p block, with core potentials from Cu on. The d block's outer cores and the heavier p block's d shells are correlated, and other cores are frozen. On 14 small reactions of ours, the local approximation was 0.014 eV (0.6% of their mean size) from canonical CCSD(T) on average, and at most 0.04 eV (3%), and bound every complex a little too weakly.", "charges_and_bond_orders": "Charges, Wiberg's bond orders (both in intrinsic atomic orbitals) and frontier levels are ωB97M-V's in SMD. Atoms are numbered by their lines in that point's own structure, and angles are in degrees.", "free_energies": "A free energy adds to each method's energy the zero-point and thermal terms of a rigid rotor and harmonic oscillator, with Grimme's free-rotor entropy for soft modes, at 1 mol/L. Each state is the lowest arrangement that was found for it, with no symmetry number or entropy of conformers, so values are for one bond. Changes of conformer and of hydrogen bonds, the moves of protons away from an intermediate's centre or within the reactants' and products' complexes, and a metal's uptake of water are all taken to be fast.", "barriers_and_rates": "The barrier is the largest rise in free energy along the path, from the separate reactants, their complex, or any intermediate that is reached before that rise's top. B3LYP-D4, with estimated thermal terms, judges which minima off the path are so reached. But where such a minimum seemed deep enough to raise the barrier, and its way in lay within about 30 kJ/mol of that top, ωB97M-V at 25 °C settles it for all methods. Every method's barrier is along the path that is lowest by ωB97M-V, which needn't be its own lowest. Rates are Eyring's, with no tunnelling or recrossing. The continuum is that of pure water at 25 °C at every temperature, which is a rough stand-in for a hot or concentrated bath, and its own entropy is counted in the energy. Bringing molecules together costs a gas's entropy here, so a barrier from the separate reactants probably grows too fast with temperature, by roughly 15 kJ/mol in 100 K, and these rates give no reliable activation energy."}, "known_errors": "These calculations missed their check against measurements, in every method. On 31 measured rates of molecules in water, ωB97M-V's barriers are 13 kJ/mol (17%) off on average, which is over a hundredfold in rate. It orders 49 of 53 clearly different pairs of molecules' rates rightly, but its differences are about as far off as the measured ones are large. Against 19 etch rates of Si, Ge and their compounds, each taken as one site's barrier, it's 27 kJ/mol (30%) off, and orders only 16 of 21 clear pairs rightly, so it doesn't predict selectivities. Its 22 activation energies are 30 kJ/mol (51%) too low on average. No molecule tested an oxidation, fluoride's attack on Si, or any bond of Si or Ge but Si–O, and nothing tested HfO₂, ZrO₂, a low-k film or any III–V compound but AlN. For metals, ωB97M-V's barriers are 15 kJ/mol (29%) too low on average for eight exchanges on dissolved Al and Ga. Against nine etch rates of metals' oxides they are 44 (54%) too low, and order only 8 of 14 clear pairs rightly. Water's own path also runs in such a bath, so a barrier above water's doesn't mean that this etchant slows the step. In our own tests, three new searches in place of the one, with an earlier and less thorough way of following them up, moved 102 barriers by 4 kJ/mol (6%) on average, 13 of them by over 10, and by at most 26. Converging and vibrating the structures again in a triple-zeta basis on every atom moved 21 smaller cases' barriers by 1.2 kJ/mol (1.4%) on average, and by at most 4. The forces leave out the grid's response. Adding it, on a finer grid, moved 34 structures' free energies by 0.3 kJ/mol on average (0.4% of a typical barrier), and by at most 3.", "separate_reactants": {"about": "The zero of every level is the cluster alone at 1 mol/L, and the etchant together with its waters at 1 mol/L, each in the continuum. Its metal has taken up no more water there, so the other levels include any that it then binds.", "cluster": {"centre": "Al2", "centre's_charge": 1.34, "centre's_neighbours": [{"atoms": "Al2–As5", "group": "AsH₂, which leaves", "length_ang": 2.455, "bond_order": 0.82, "charge": -0.32}, {"atoms": "Al2–O1", "group": "OH", "length_ang": 1.747, "bond_order": 0.64, "charge": -1.0, "hydrogen_bonds_accepted": 0, "angle_from_the_leaving_atom": 115}, {"atoms": "Al2–O3", "group": "OH", "length_ang": 1.746, "bond_order": 0.65, "charge": -0.99, "hydrogen_bonds_accepted": 0, "angle_from_the_leaving_atom": 116}, {"atoms": "Al2–O4", "group": "OH₂", "length_ang": 1.915, "bond_order": 0.35, "charge": -0.7, "hydrogen_bonds_accepted": 0, "angle_from_the_leaving_atom": 111}], "highest_filled_eV": -8.456, "lowest_empty_eV": 0.601}, "etchant_with_its_waters": {"molecules": "H₃O⁺ + 3 H₂O", "highest_filled_eV": -12.24, "imaginary_modes_counted_as_real_per_cm": ["30i"]}}, "mechanism": "hydrolysis, in which the metal's uptake of water isn't counted as a step of its own", "lowest_path_found": [{"point": "the reactants' complex", "molecules": "AlAsH₇O₃⁺ + 4 H₂O", "free_energy_at_25_C_kJ_per_mol": {"ωB97M-V": -12.1, "PBE0-D3(BJ)": -21.2, "r²SCAN-D4": -19.5, "LC-ωPBE-D3(BJ)": -12.4, "ωB97M-V in C-PCM": -15.9}, "energy_without_thermal_terms_by_ωB97M-V_kJ_per_mol": -80.7, "centre": "Al2", "centre's_charge": 1.33, "centre's_neighbours": [{"atoms": "Al2–As5", "group": "AsH₂, which leaves", "length_ang": 2.433, "bond_order": 0.91, "charge": -0.25}, {"atoms": "Al2–O1", "group": "OH", "length_ang": 1.749, "bond_order": 0.63, "charge": -0.93, "hydrogen_bonds_accepted": 1, "angle_from_the_leaving_atom": 127}, {"atoms": "Al2–O3", "group": "OH₂", "length_ang": 1.848, "bond_order": 0.43, "charge": -0.74, "hydrogen_bonds_accepted": 0, "angle_from_the_leaving_atom": 108}, {"atoms": "Al2–O4", "group": "OH₂", "length_ang": 1.822, "bond_order": 0.46, "charge": -0.76, "hydrogen_bonds_accepted": 0, "angle_from_the_leaving_atom": 107}]}, {"point": "saddle 1", "what": "Between the two ends of its descents, Al2–As5 breaks and H13 moves from O4 to As5.", "unstable_mode_per_cm": "132i", "that_mode_mostly_changes": ["As5–H13", "Al2–As5"], "free_energy_at_25_C_kJ_per_mol": {"ωB97M-V": 30.4, "PBE0-D3(BJ)": 35.4, "r²SCAN-D4": 26.5, "LC-ωPBE-D3(BJ)": 39.5, "ωB97M-V in C-PCM": 35.1}, "energy_without_thermal_terms_by_ωB97M-V_kJ_per_mol": -47.8, "centre": "Al2", "centre's_charge": 1.48, "centre's_neighbours": [{"atoms": "Al2–As5", "group": "AsH₂, which leaves", "length_ang": 3.245, "bond_order": 0.25, "charge": -0.55}, {"atoms": "Al2–O1", "group": "OH", "length_ang": 1.748, "bond_order": 0.64, "charge": -0.99, "hydrogen_bonds_accepted": 0, "angle_from_the_leaving_atom": 173}, {"atoms": "Al2–O3", "group": "OH₂", "length_ang": 1.953, "bond_order": 0.34, "charge": -0.69, "hydrogen_bonds_accepted": 0, "angle_from_the_leaving_atom": 80}, {"atoms": "Al2–O4", "group": "OH₂", "length_ang": 1.932, "bond_order": 0.35, "charge": -0.71, "hydrogen_bonds_accepted": 0, "angle_from_the_leaving_atom": 72}, {"atoms": "Al2–O8", "group": "OH₂", "length_ang": 1.877, "bond_order": 0.41, "charge": -0.72, "hydrogen_bonds_accepted": 0, "angle_from_the_leaving_atom": 81}, {"atoms": "Al2–O9", "group": "OH₂", "length_ang": 1.891, "bond_order": 0.39, "charge": -0.72, "hydrogen_bonds_accepted": 0, "angle_from_the_leaving_atom": 83}], "other_changing_bonds": [{"atoms": "As5–H13", "length_ang": 2.357, "bond_order": 0.12}]}, {"point": "the products' complex", "molecules": "AlH₈O₅⁺ + AsH₃ + 2 H₂O", "free_energy_at_25_C_kJ_per_mol": {"ωB97M-V": -81.5, "PBE0-D3(BJ)": -67.2, "r²SCAN-D4": -82.1, "LC-ωPBE-D3(BJ)": -72.6, "ωB97M-V in C-PCM": -76.0}, "energy_without_thermal_terms_by_ωB97M-V_kJ_per_mol": -154.5, "centre": "Al2", "centre's_charge": 1.53, "centre's_neighbours": [{"atoms": "Al2–As5", "group": "AsH₃, which leaves", "length_ang": 4.546, "bond_order": 0, "charge": 0.13}, {"atoms": "Al2–O1", "group": "OH₂", "length_ang": 1.951, "bond_order": 0.35, "charge": -0.7, "hydrogen_bonds_accepted": 0}, {"atoms": "Al2–O3", "group": "OH", "length_ang": 1.765, "bond_order": 0.59, "charge": -0.95, "hydrogen_bonds_accepted": 1}, {"atoms": "Al2–O4", "group": "OH₂", "length_ang": 1.874, "bond_order": 0.4, "charge": -0.73, "hydrogen_bonds_accepted": 0}, {"atoms": "Al2–O7", "group": "OH₂", "length_ang": 1.985, "bond_order": 0.33, "charge": -0.69, "hydrogen_bonds_accepted": 0}, {"atoms": "Al2–O8", "group": "OH", "length_ang": 1.75, "bond_order": 0.64, "charge": -0.99, "hydrogen_bonds_accepted": 0}]}], "barrier": {"at_25_C_kJ_per_mol": {"ωB97M-V": 42.5, "PBE0-D3(BJ)": 56.6, "r²SCAN-D4": 46.0, "LC-ωPBE-D3(BJ)": 51.9, "ωB97M-V in C-PCM": 51.0}, "range_over_the_methods_kJ_per_mol": 14.1, "that_range_as_percent_of_ωB97M-V's_barrier": 33, "by_ωB97M-V_it_runs": "from the reactants' complex to saddle 1", "its_parts_by_ωB97M-V_kJ_per_mol": {"energy_in_a_vacuum": 102.9, "the_continuum": -70.0, "zero_point_energy": 3.9, "thermal_enthalpy": -3.4, "minus_T_times_entropy": 9.1}, "the_same_rise_by_the_structures'_B3LYP-D4_kJ_per_mol": 71.4}, "rates": [{"celsius": 25, "barrier_by_ωB97M-V_kJ_per_mol": 42.5, "log10_of_the_rate_per_second_with_1_mol_per_L_of_etchant": {"ωB97M-V": 5.4, "PBE0-D3(BJ)": 2.9, "r²SCAN-D4": 4.7, "LC-ωPBE-D3(BJ)": 3.7, "ωB97M-V in C-PCM": 3.9}}, {"celsius": 80, "barrier_by_ωB97M-V_kJ_per_mol": 43.3, "log10_of_the_rate_per_second_with_1_mol_per_L_of_etchant": {"ωB97M-V": 6.5, "PBE0-D3(BJ)": 4.4, "r²SCAN-D4": 5.9, "LC-ωPBE-D3(BJ)": 5.1, "ωB97M-V in C-PCM": 5.2}}, {"celsius": 160, "barrier_by_ωB97M-V_kJ_per_mol": 59.7, "log10_of_the_rate_per_second_with_1_mol_per_L_of_etchant": {"ωB97M-V": 5.8, "PBE0-D3(BJ)": 5.2, "r²SCAN-D4": 6.2, "LC-ωPBE-D3(BJ)": 4.7, "ωB97M-V in C-PCM": 5.2}}], "another_path": {"mechanism": "hydrolysis, in which the metal's uptake of water isn't counted as a step of its own", "points": ["the reactants' complex", {"point": "saddle 2", "what": "Between the two ends of its descents, H20 moves from O7 to As5.", "unstable_mode_per_cm": "1129i", "that_mode_mostly_changes": ["O7–H20", "As5–H20"], "free_energy_at_25_C_kJ_per_mol": {"ωB97M-V": 39.1, "PBE0-D3(BJ)": 22.0, "r²SCAN-D4": 19.2, "LC-ωPBE-D3(BJ)": 29.6, "ωB97M-V in C-PCM": 39.6}, "energy_without_thermal_terms_by_ωB97M-V_kJ_per_mol": -25.2, "centre": "Al2", "centre's_charge": 1.4, "centre's_neighbours": [{"atoms": "Al2–As5", "group": "AsH₃, which leaves", "length_ang": 2.459, "bond_order": 0.71, "charge": -0.02}, {"atoms": "Al2–O1", "group": "OH", "length_ang": 1.734, "bond_order": 0.68, "charge": -0.97, "hydrogen_bonds_accepted": 0, "angle_from_the_leaving_atom": 119}, {"atoms": "Al2–O3", "group": "OH", "length_ang": 1.752, "bond_order": 0.61, "charge": -0.94, "hydrogen_bonds_accepted": 1, "angle_from_the_leaving_atom": 103}, {"atoms": "Al2–O4", "group": "OH₂", "length_ang": 1.846, "bond_order": 0.41, "charge": -0.75, "hydrogen_bonds_accepted": 0, "angle_from_the_leaving_atom": 105}], "other_changing_bonds": [{"atoms": "As5–H20", "length_ang": 1.743, "bond_order": 0.57}, {"atoms": "O7–H20", "length_ang": 1.289, "bond_order": 0.35}]}, {"point": "intermediate 1", "what": "an intermediate with the bond whole, and no new group other than water on the metal", "molecules": "AlAsH₁₁O₅⁺ + 2 H₂O", "free_energy_at_25_C_kJ_per_mol": {"ωB97M-V": -57.5, "PBE0-D3(BJ)": -43.7, "r²SCAN-D4": -58.3, "LC-ωPBE-D3(BJ)": -54.9, "ωB97M-V in C-PCM": -65.1}, "energy_without_thermal_terms_by_ωB97M-V_kJ_per_mol": -126.6, "centre": "Al2", "centre's_charge": 1.41, "centre's_neighbours": [{"atoms": "Al2–As5", "group": "AsH₃, which leaves", "length_ang": 2.88, "bond_order": 0.34, "charge": 0.24}, {"atoms": "Al2–O3", "group": "OH", "length_ang": 1.794, "bond_order": 0.55, "charge": -0.94, "hydrogen_bonds_accepted": 1, "angle_from_the_leaving_atom": 87}, {"atoms": "Al2–O4", "group": "OH", "length_ang": 1.794, "bond_order": 0.55, "charge": -0.95, "hydrogen_bonds_accepted": 1, "angle_from_the_leaving_atom": 88}, {"atoms": "Al2–O7", "group": "OH₂", "length_ang": 1.952, "bond_order": 0.33, "charge": -0.69, "hydrogen_bonds_accepted": 0, "angle_from_the_leaving_atom": 178}, {"atoms": "Al2–O8", "group": "OH₂", "length_ang": 1.955, "bond_order": 0.35, "charge": -0.71, "hydrogen_bonds_accepted": 0, "angle_from_the_leaving_atom": 87}, {"atoms": "Al2–O9", "group": "OH₂", "length_ang": 1.955, "bond_order": 0.35, "charge": -0.71, "hydrogen_bonds_accepted": 0, "angle_from_the_leaving_atom": 87}], "imaginary_modes_counted_as_real_per_cm": ["29i"]}, {"point": "saddle 3", "what": "Between the two ends of its descents, Al2–As5 breaks.", "unstable_mode_per_cm": "77i", "that_mode_mostly_changes": ["Al2–As5"], "free_energy_at_25_C_kJ_per_mol": {"ωB97M-V": -55.5, "PBE0-D3(BJ)": -46.9, "r²SCAN-D4": -56.1, "LC-ωPBE-D3(BJ)": -51.8, "ωB97M-V in C-PCM": -55.3}, "energy_without_thermal_terms_by_ωB97M-V_kJ_per_mol": -107.0, "centre": "Al2", "centre's_charge": 1.53, "centre's_neighbours": [{"atoms": "Al2–As5", "group": "AsH₃, which leaves", "length_ang": 3.208, "bond_order": 0.21, "charge": 0.19}, {"atoms": "Al2–O1", "group": "OH", "length_ang": 1.736, "bond_order": 0.61, "charge": -0.94, "hydrogen_bonds_accepted": 1, "angle_from_the_leaving_atom": 82}, {"atoms": "Al2–O3", "group": "OH", "length_ang": 1.726, "bond_order": 0.68, "charge": -0.98, "hydrogen_bonds_accepted": 0, "angle_from_the_leaving_atom": 83}, {"atoms": "Al2–O4", "group": "OH₂", "length_ang": 1.814, "bond_order": 0.45, "charge": -0.75, "hydrogen_bonds_accepted": 0, "angle_from_the_leaving_atom": 81}, {"atoms": "Al2–O7", "group": "OH₂", "length_ang": 1.892, "bond_order": 0.37, "charge": -0.69, "hydrogen_bonds_accepted": 0, "angle_from_the_leaving_atom": 176}]}, "the products' complex"], "barrier_at_25_C_kJ_per_mol": {"ωB97M-V": 51.2, "PBE0-D3(BJ)": 43.2, "r²SCAN-D4": 38.7, "LC-ωPBE-D3(BJ)": 42.0, "ωB97M-V in C-PCM": 55.5}}, "net_reaction": {"about": "That bond's reaction with the neutral reagent, between separate molecules in the continuum with no explicit water, each at 1 mol/L but for water, which is pure. Against eight measured equilibria, ωB97M-V's net reactions are 28 kJ/mol (109%) too favourable for the four in which HF replaces a borate's OH, and 6 (47%) off on average for the rest.", "smiles": "O + [OH][Al]([OH])(<-[OH2])[AsH2] >> [AsH3] + [OH][Al]([OH])([OH])<-[OH2]", "free_energy_at_25_C_kJ_per_mol": {"ωB97M-V": -86.1, "PBE0-D3(BJ)": -73.0, "r²SCAN-D4": -85.3, "LC-ωPBE-D3(BJ)": -78.1, "CCSD(T)": -84.4, "ωB97M-V in C-PCM": -84.5}, "energy_without_thermal_terms_by_ωB97M-V_kJ_per_mol": -66.6}, "other_saddles_or_held_points": {"about": "These are the structures' own B3LYP-D4 energies, with no thermal terms, above the reactants' complex. None is on the paths above.", "list": [{"between": ["the products' complex", "an intermediate with the bond broken, and no new group other than water on the metal"], "is_a_saddle": true, "energy_kJ_per_mol": 36.9, "changing_bonds_ang": ["O–H 1.16", "As–H 1.93"]}, {"between": ["the reactants' complex", "an intermediate with the bond broken, and no new group other than water on the metal"], "is_a_saddle": true, "energy_kJ_per_mol": 65.8, "changing_bonds_ang": ["Al–As 3.29"]}]}, "starts_in_the_search": 9323, "series": ["Al(OH)₂(H₂O) bound to an element of group V, in which what changes is the group that leaves", "M(OH)₂(H₂O)–AsH₂, in which what changes is the element M", "Al(OH)₂(H₂O)–AsH₂ with each etchant"], "structures_ang": {"the separate cluster": ["O 0.458 1.807 -0.944", "Al -0.248 0.541 0.032", "O -1.891 0.882 0.514", "O -0.658 -0.780 -1.293", "As 1.225 -0.371 1.772", "H 1.418 1.811 -1.053", "H -2.032 1.313 1.367", "H 0.033 -1.028 -1.933", "H -1.110 -1.601 -1.029", "H 2.277 -0.845 0.769", "H 0.527 -1.729 1.798"], "the reactants' complex": ["O 0.186 -1.941 -0.386", "Al 0.911 -0.379 -0.695", "O -0.295 0.487 -1.794", "O 0.790 0.443 0.926", "As 3.154 0.034 -1.544", "O -2.287 -1.613 0.598", "O -2.774 0.176 -1.368", "O 2.348 2.528 1.135", "O -1.454 0.415 2.198", "H 0.239 -2.615 -1.078", "H -1.320 0.408 -1.638", "H -0.074 0.473 1.470", "H 1.352 1.266 1.085", "H 3.001 -0.912 -2.733", "H 3.783 -1.042 -0.661", "H -1.390 -1.878 0.250", "H -3.189 0.971 -0.997", "H -2.767 -2.429 0.805", "H -2.761 -0.488 -0.630", "H -0.094 1.369 -2.149", "H 2.914 2.530 1.923", "H 2.959 2.391 0.390", "H -1.871 -0.367 1.757", "H -1.364 0.173 3.133"], "saddle 1": ["O 0.166 -2.741 -1.058", "Al 0.248 -1.021 -0.761", "O 2.152 -0.747 -1.096", "O -0.044 -0.299 -2.530", "As 0.368 2.217 -0.576", "O 0.056 1.184 2.490", "O -2.374 -0.036 2.040", "O -1.542 -0.688 -0.300", "O 0.679 -0.925 1.078", "H 0.969 -3.190 -1.351", "H 2.468 -0.933 -1.998", "H -0.892 -0.471 -2.976", "H 0.012 0.688 -2.334", "H -0.843 2.922 -1.189", "H 1.374 3.049 -1.371", "H 0.587 1.465 3.252", "H 0.206 1.853 1.772", "H -2.513 -0.796 2.627", "H -1.596 0.442 2.408", "H 2.489 0.139 -0.869", "H -2.122 -0.223 -0.924", "H -1.871 -0.468 0.645", "H 0.490 -0.125 1.666", "H 1.533 -1.297 1.355"], "the products' complex": ["O 0.713 -0.926 0.725", "Al 1.362 0.179 -0.746", "O 1.194 -1.223 -1.806", "O -0.204 1.198 -0.603", "As -0.949 0.756 3.126", "O -2.374 -0.113 -0.194", "O 1.942 1.341 -2.246", "O 2.752 0.771 0.137", "O -0.972 -2.419 -0.779", "H 0.043 -1.599 0.445", "H 1.431 -1.133 -2.739", "H -0.368 1.919 -1.231", "H -1.094 0.723 -0.417", "H -0.964 0.695 4.645", "H -2.456 0.586 2.991", "H 0.335 -0.462 1.508", "H -2.052 -1.024 -0.384", "H -2.577 -0.106 0.755", "H 1.379 1.435 -3.033", "H 2.285 2.227 -2.040", "H 2.868 0.439 1.036", "H -1.003 2.274 3.065", "H -1.063 -3.382 -0.833", "H -0.227 -2.158 -1.383"], "saddle 2": ["O -0.484 3.563 -1.438", "Al -0.173 1.891 -1.101", "O -0.007 0.748 -2.418", "O -1.690 1.373 -0.185", "As 1.690 1.291 0.388", "O -1.838 -1.076 0.383", "O 1.644 -1.704 0.727", "O -0.308 -1.743 2.626", "O 0.081 -1.768 -1.463", "H 0.234 4.112 -1.781", "H -0.585 0.837 -3.190", "H -1.781 0.366 0.098", "H -2.036 1.932 0.529", "H 2.972 1.886 -0.135", "H 1.563 2.076 1.668", "H -1.387 -1.277 1.234", "H 0.985 -1.809 1.463", "H -1.242 -1.461 -0.304", "H 1.122 -1.853 -0.112", "H 1.798 -0.425 0.668", "H -0.528 -2.563 3.098", "H -0.180 -1.075 3.320", "H 0.064 -2.442 -2.159", "H 0.087 -0.879 -1.917"], "intermediate 1": ["O 3.467 0.232 1.059", "Al -0.029 0.419 0.142", "O 0.908 -0.155 1.560", "O -0.963 0.847 -1.328", "As 0.187 -2.268 -0.873", "O -3.269 -0.430 -1.160", "O -0.128 2.229 0.866", "O 1.656 0.777 -0.782", "O -1.719 -0.131 0.956", "H 3.817 0.978 1.570", "H 0.616 -0.962 2.002", "H -2.478 0.106 -1.451", "H -0.480 0.890 -2.164", "H -0.441 -3.415 -0.107", "H 1.546 -2.916 -1.044", "H -4.029 0.168 -1.218", "H 1.732 1.558 -1.353", "H -2.459 -0.345 0.317", "H -0.112 2.339 1.831", "H -0.816 2.822 0.519", "H -0.355 -2.664 -2.233", "H 2.486 0.702 -0.228", "H -1.715 -0.804 1.654", "H 2.577 0.022 1.464"], "saddle 3": ["O -0.312 -0.440 1.880", "Al 1.170 0.320 1.390", "O 2.757 -0.345 1.526", "O 0.847 1.494 0.045", "As 0.916 -1.769 -1.031", "O -2.587 -0.916 0.517", "O 1.405 1.604 2.760", "O -2.565 0.234 -1.939", "O -0.109 1.210 -2.237", "H -0.315 -0.949 2.702", "H 3.030 -1.041 0.915", "H 0.442 1.346 -0.921", "H 0.863 2.447 0.232", "H 1.236 -3.216 -0.686", "H 1.677 -1.791 -2.348", "H -2.651 -1.880 0.440", "H -2.752 -0.466 -2.583", "H -1.733 -0.754 1.002", "H 0.680 2.192 3.035", "H 2.238 2.102 2.842", "H -0.428 -2.091 -1.661", "H -2.578 -0.217 -1.053", "H -1.041 0.849 -2.164", "H -0.193 2.078 -2.663"]}, "run_times": ["search by a learned potential (OrbMol-v2) plus a model of solvation (24 atoms): 701 s on 32 vCPUs (AMD EPYC).", "convergence of saddles, with the descents to their ends, by B3LYP-D4 in C-PCM water, in PySCF, 5 runs (24 atoms): 311 to 1,136 s each on 8 vCPUs (AMD EPYC, Intel Xeon).", "relaxation of the lowest candidates by B3LYP-D4 in C-PCM water, in PySCF, 6 runs (24 atoms): 56 to 479 s each on 8 vCPUs (AMD EPYC, Intel Xeon).", "search by a learned potential (OrbMol-v2) plus a model of solvation, 5 runs (11 to 24 atoms): 92 to 1,024 s each on 16 vCPUs (AMD EPYC, Intel Xeon).", "vibrations by B3LYP-D4 in C-PCM water, in PySCF, 8 runs (24 atoms): 457 to 727 s each on 16 vCPUs (AMD EPYC).", "def2-TZVPD single points in PySCF, in four functionals in SMD water, and in ωB97M-V also in C-PCM and a vacuum, 15 runs (3 to 24 atoms): 18 to 803 s each on 4 vCPUs (AMD EPYC, Intel Xeon).", "relaxation of the lowest candidates by B3LYP-D4 in C-PCM water, in PySCF, 5 runs (3 to 13 atoms): 17 to 145 s each on 4 vCPUs (AMD EPYC).", "vibrations by B3LYP-D4 in C-PCM water, in PySCF, 5 runs (3 to 13 atoms): 7 to 199 s each on 4 vCPUs (AMD EPYC, Intel Xeon).", "search by a learned potential (OrbMol-v2) plus a model of solvation, 3 runs (3 to 10 atoms): 10 to 229 s each on 4 vCPUs (AMD EPYC)."]}